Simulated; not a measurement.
{"formula": "SrMnSbF", "space_group": "P4/nmm", "property": "core-level shift in X-ray photoemission", "of": {"line": "F 1s", "reference": "LiF, in space group 225"}, "method": {"name": "r²SCAN without spin–orbit coupling, with a core electron taken out of one atom in a supercell of 64 atoms, and the valence electrons relaxed (ΔSCF). Our own script subtracts the reference crystal's result", "program": "VASP 6.6.1, with our DFT code and pydefect 0.10.1 for a charged supercell's images", "known_error": "We have set no line of F against a measurement. Counted from the valence band's top, O's line in four ionic oxides came out 1.1 to 1.4 eV too high in our tests, and any such error in the reference's line makes this shift too low, unless this crystal shares it."}, "notes": ["The spins were started in the crystal's antiferromagnetic order. The reference, LiF, is calculated with no moments allowed, so any shift includes what the moments themselves do.", "The hole leaves the supercell charged. The screening part includes a correction of +0.25 eV for its periodic images, with the electrons' permittivity of 5.4 to 8.8 that our DFT code gives in PBEsol+U.", "Counted from the valence band's top, as the known error's measurements of such crystals are too, a shift tells as much of that top as of the atom's charge. Counted from the Fermi level, as most spectra are, the line would lie higher by up to that top's real distance from the conduction band. The top is r²SCAN's, whose error differs between kinds of state, so a small shift between two crystals with unlike tops may be the functional's.", "If the valence band's top is mainly of the p states of Sb, spin–orbit coupling would raise it, and the shift with it, by tenths of an eV.", "The reference is counted from its valence band's top, so the shift is higher than it would be from its Fermi level, by up to its gap. The reference's hole is corrected for its periodic images, and that is subtracted with it.", "A positive shift is a higher binding energy than the reference's. The initial-state part is from the level's depth in the ground state, and the screening part is positive where the hole is screened less well than in the reference. Satellites, vibrations and surfaces are left out.", "The level's depth is from the crystal's own cell, and the screening part from two runs of the supercell with the same settings, with the hole and without. There the hole's atom is a species of its own, and the others may have softer PAW files.", "The reference was calculated at its measured structure.", "The remaining notes are on the crystal's structure and ground state.", "r²SCAN can choose the wrong magnetic order, or give one to a crystal that really has none."], "caution": "The crystal's structure or ground state is in some doubt; see the notes after the results.", "values": {"binding_energy_shift_eV": 3.67, "initial_state_part_eV": 5.4, "screening_part_eV": -1.73, "counted_from": "the valence band's top", "reference_counted_from": "the valence band's top"}, "structure": {"origin_choice": 2, "cell": {"a": 4.319, "c": 9.483}, "sites": [["Sr", "2c", 0.25, 0.25, 0.3639], ["Mn", "2a", 0.75, 0.25, 0], ["Sb", "2c", 0.25, 0.25, 0.8222], ["F", "2b", 0.75, 0.25, 0.5]], "relaxed_in": "r²SCAN", "starting_structure": "a calculated one from the Materials Project"}, "ground_state": {"method": "r²SCAN", "program": "our DFT code", "energy_above_hull_meV_per_atom": 0, "magnetic_order": "antiferromagnetic"}, "notes_on_the_results": {"notes": ["Only the shift is given, since we have no measured line of the reference to set a scale.", "The remaining notes are on the crystal's structure and ground state.", "Without a U, the gap in r²SCAN of a compound with moments on an open d shell can be several times too narrow."]}, "run_times": {"this_property": ["Our DFT code, PBEsol+U DFPT permittivity and Born charges with their ground state (8 atoms, 192 k-points, 1,176-point k-mesh for the field's response in a reduced basis, 2,048-point k-mesh for the sum of the electric susceptibility, spin-polarised): 1.9 min on 16 vCPUs (AMD EPYC).", "pydefect, image-charge correction, 2 runs: 2 to 3 s each on 4 vCPUs (AMD EPYC).", "Our DFT code, r²SCAN DFPT permittivity and Born charges with their ground state (2 atoms, 8×8×8 k-mesh, further k-points of its own for the field's response): 19 s on 4 vCPUs (Intel Xeon).", "Its runs, timed or not, include those on its reference."]}}